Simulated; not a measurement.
{"formula": "SrBiCuSe3", "space_group": "P2_1/m", "property": "Seebeck coefficient against doping and temperature", "of": {"carriers": "electrons"}, "method": {"name": "Boltzmann equation at a constant relaxation time, on HSE06's bands with spin–orbit coupling, as our own script fitted them to its levels and r²SCAN's", "program": "The DFT code and BoltzTraP2 26.3.1", "known_error": "In our tests on 16 doped crystals with gaps under 1 eV in r²SCAN, it missed 66 measured coefficients by 20 μV/K in the median, and nine in ten by under 70. Our checks add no k-points between the lines that a note describes, so a value can occasionally be off by several times what they show, above all where many bands cross near an edge, as in a supercell."}, "notes": ["Each mass is that of one parabolic band with as many electrons and the same conductivity or Seebeck coefficient. Those are of the electrons alone, and count the undoped crystal's own among them.", "While one sign of carrier conducts, the coefficient depends on how the relaxation time changes with energy, and not on its length. The second set of values has scattering in proportion to the density of states, which in doped crystals missed measurements by more, nearly always falling short, and sometimes had the wrong sign.", "The highest power factor is sought among the dopings of 10¹⁷ to 10²¹ per cm³ that give the coefficient the carriers' own sign, and leave the Fermi level within 0.5 eV of the gap.", "Doping only moves the Fermi level in the static crystal's bands, which is crude at 10²¹ per cm³. Phonon drag and polarons are left out, and whether the crystal can be so doped or so heated isn't calculated.", "The remaining notes are on the crystal's structure and ground state.", "The ground state's two gaps alone don't show whether spin–orbit coupling has inverted the bands.", "r²SCAN+rVV10 puts Cu's and Ag's filled d levels too high, so such a compound's gap is typically 0.6 to 1.1 eV too narrow, and can close.", "With spin–orbit coupling a gap in r²SCAN+rVV10 is usually too narrow, unless the bands are inverted, so it needn't be nearer the real one than the gap without."], "caution": "Some of these results are doubtful; see the notes after them.", "values": {"net_doping_per_cm3": [1e+18, 1e+19, 1e+20, 1e+21], "seebeck_coefficient_microvolt_per_K": {"300 K": [-476, -277, -88, -14], "600 K": [-537, -339, -145, -30], "900 K": [-436, -378, -187, -48]}, "seebeck_coefficient_with_scattering_by_density_of_states_microvolt_per_K": {"300 K": [-465, -266, -72, 28], "600 K": [-514, -315, -115, 17], "900 K": [-482, -346, -147, 1]}, "seebeck_coefficient_by_axis_microvolt_per_K": {"best conducting": {"300 K": [-476, -278, -89, -15], "600 K": [-538, -340, -147, -30], "900 K": [-404, -379, -188, -46]}, "second": {"300 K": [-473, -275, -85, -2], "600 K": [-531, -332, -137, -24], "900 K": [-540, -371, -176, -50]}, "third": {"300 K": [null, null, null, -48], "600 K": [null, null, null, -63], "900 K": [null, null, null, -79]}}, "conductivity_over_relaxation_time_1e18_per_ohm_m_s": {"300 K": [0.07, 0.69, 6.3, 23], "600 K": [0.06, 0.6, 5.4, 23], "900 K": [0.073, 0.5, 4.5, 22]}, "conductivity_over_relaxation_time_by_axis_1e18_per_ohm_m_s": {"best conducting": {"300 K": [0.15, 1.5, 14, 54], "600 K": [0.13, 1.3, 12, 52], "900 K": [0.17, 1.1, 10, 49]}, "second": {"300 K": [0.056, 0.55, 4.9, 13], "600 K": [0.047, 0.46, 4.1, 13], "900 K": [0.05, 0.37, 3.3, 13]}, "third": {"300 K": [null, null, null, 3.0], "600 K": [null, null, null, 2.8], "900 K": [null, null, null, 2.4]}}, "undoped_seebeck_coefficient_microvolt_per_K": {"600 K": -370, "900 K": -242}, "undoped_seebeck_coefficient_with_scattering_by_density_of_states_microvolt_per_K": {"600 K": -687, "900 K": -440}, "undoped_seebeck_coefficient_by_axis_microvolt_per_K": {"best conducting": {"600 K": -257, "900 K": -165}, "second": {"600 K": -849, "900 K": -586}, "third": {"600 K": null, "900 K": null}}, "undoped_conductivity_over_relaxation_time_1e18_per_ohm_m_s": {"600 K": 0.0017, "900 K": 0.047}, "undoped_conductivity_over_relaxation_time_by_axis_1e18_per_ohm_m_s": {"best conducting": {"600 K": 0.0042, "900 K": 0.11}, "second": {"600 K": 0.00098, "900 K": 0.025}, "third": {"600 K": null, "900 K": null}}, "undoped_carriers_of_each_sign_per_cm3": {"600 K": 2.1e+16, "900 K": 6.7e+17}, "fermi_level_above_the_conduction_band_bottom_eV": {"300 K": [-0.09, -0.03, 0.07, 0.35], "600 K": [-0.22, -0.1, 0.05, 0.34], "900 K": [-0.35, -0.2, 0.0, 0.33]}, "conductivity_mass_in_electron_masses": {"300 K": [0.4, 0.41, 0.45, 1.2], "600 K": [0.47, 0.47, 0.52, 1.2], "900 K": [0.56, 0.57, 0.62, 1.3]}, "seebeck_mass_in_electron_masses": {"300 K": [0.87, 0.85, 0.67, 0.47], "600 K": [0.7, 0.69, 0.63, 0.5], "900 K": [0.65, 0.64, 0.61, 0.54]}, "highest_power_factor_over_relaxation_time_1e10_W_per_m_K2_s": {"300 K": 6.9, "600 K": 12, "900 K": 16}, "doping_at_that_power_factor_per_cm3": {"300 K": 3e+19, "600 K": 7e+19, "900 K": 1e+20}, "seebeck_coefficient_at_that_power_factor_microvolt_per_K": {"300 K": -173, "600 K": -176, "900 K": -181}, "gap_of_these_bands_eV": 0.93}, "structure": {"cell": {"a": 8.704, "b": 4.108, "c": 8.971, "beta": 102.7}, "sites": [["Sr", "2e", 0.1774, 0.25, 0.2408], ["Bi", "2e", 0.6671, 0.25, 0.1624], ["Cu", "2e", 0.0724, 0.25, 0.5751], ["Se", "2e", 0.1025, 0.25, 0.8668], ["Se", "2e", 0.5707, 0.25, 0.8261], ["Se", "2e", 0.7842, 0.25, 0.4894]], "relaxed_in": "r²SCAN+rVV10", "starting_structure": "a calculated one from the Alexandria database"}, "ground_state": {"method": "r²SCAN+rVV10", "program": "dft", "energy_above_hull_meV_per_atom": 25, "magnetic_order": "none"}, "notes_on_the_results": {"notes": ["The bands are r²SCAN's, corrected by a fit to HSE06's own levels at 36 k-points. Near the edges the fit misses a point that is left out of it by about 6 meV, on average.", "The bands have a gap of 0.93 eV, against a gap of 0.35 eV in r²SCAN with spin–orbit coupling. HSE06 was made self-consistent on a thin k-mesh, which can widen a narrow gap by about 0.05 eV.", "Within 0.3 eV of their bottom, the conduction bands have minima at the zone-boundary point k = (0.5, 0, −0.5) (one valley). Here k is in the reciprocal axes of the conventional cell. Valleys with a barrier of under 15 meV between them count as one. Where two bands cross, the interpolation can make the crossing look like a valley.", "The sums count the calculated bands' states within 1.2 eV of the band edges, with BoltzTraP2's limit on the Fermi function's argument (fd._FD_XMAX) set to 60. For the second set, our script finds the mean squared velocity at each energy in bins of 0.005 meV, on up to eight randomly shifted k-meshes.", "BoltzTraP2 interpolated the bands from 1,291 k-points that symmetry leaves distinct, and misses further points near the edges by about 1 meV. The crystal's lattice planes lie up to 8.8 Å apart, so each k-point near a band edge was put on a line of 16 across the zone, at right angles to those planes. As a check, the sums were repeated with lines of half as many, and with a Fourier series that is smoother from one line to the next, each time with other random shifts. That changes the given tables of Seebeck coefficients and conductivities by 1% or less, with a coefficient's size taken as at least 86 μV/K and at most 500. The values along an axis are null wherever it conducts under 2% as well as the best, since the fit's errors of a few meV can exceed the bands' own dispersion along it.", "The undoped crystal's own electrons and holes change the coefficient by 10 μV/K or more up to 10¹⁸ per cm³ at 900 K, and the second set's often at heavier doping and lower temperature too. Those values hang on the gap, and on giving electrons and holes the same relaxation time.", "The undoped values hang on the gap, and the coefficient above all on the assumption that electrons and holes have the same relaxation time. At 600 K they hold only for a perfect crystal, since a real one's defects can outnumber so few carriers. At 300 K so few carriers cross the gap that they aren't given.", "The values without an axis are for grains of all orientations side by side. In so low a symmetry the axes are the conductivity's principal ones, which are found anew at each doping and temperature. It can conduct under 5% as well along the third as it does at best, so the coefficient there is of little use, and a few carriers of the other sign can set it."]}, "run_times": {"this_property": ["r²SCAN single point, 2 runs (12 atoms): 13 s (36 k-points) and 31 s (140 k-points) on 4 vCPUs (AMD EPYC).", "r²SCAN single point with band energies (12 atoms, 36 k-points, bands at 73 k-points): 12 s on 16 vCPUs (AMD EPYC).", "r²SCAN single point with band energies (12 atoms, 36 k-points, bands at 17 k-points): 19 s on 4 vCPUs (AMD EPYC).", "r²SCAN+SOC single point with band energies, 10 runs (12 atoms, 36 k-points): from 12 s (bands at 9 k-points) to 79 s (bands at 62 k-points) on 16 vCPUs, summing to 7.2 min.", "Gaussian-process model of a hybrid's correction to the bands, 3 runs: 2 s each on 4 vCPUs (AMD EPYC), summing to 6 s.", "HSE06+SOC single point with band energies, 3 runs (12 atoms, 12 k-points, light settings): from 2.4 min to 2.7 min (both of those: bands at 9 k-points) on 32 vCPUs (Intel Xeon), summing to 7.5 min.", "r²SCAN+SOC single point with band energies, 11 runs (12 atoms, 36 k-points): from 74 s to 2.0 min (both of those: bands at 81 k-points) on 16 vCPUs (Intel Xeon), summing to 19 min.", "BoltzTraP2, band interpolation and Boltzmann transport, 3 runs (12 atoms, 8 bands): from 48 s to 77 s (both of those: 1,291 irreducible k-points) on 4 vCPUs (Intel Xeon), summing to 3.2 min.", "BoltzTraP2, band interpolation and search for valleys (12 atoms, 8 bands, 412 irreducible k-points): 25 s on 4 vCPUs (Intel Xeon).", "Together these used 11 vCPU-hours."]}}